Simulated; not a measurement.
{"formula": "NaIn3I8", "space_group": "C2/m", "property": "Bader charges", "method": {"name": "r²SCAN+rVV10, with Bader's analysis of the density", "program": "our DFT code", "known_error": "In our tests on over 100 crystals, our DFT code's and VASP's mean charges of an element differed by 0.01 e in the median, and by about 0.3 e at most, in perchlorates, where our DFT code's match a calculation with all the electrons."}, "notes": ["Sites are numbered by element in the order of the structure's list, and are given only where an element's atoms differ by 0.05 e or more.", "A Bader charge is not an oxidation state: in a salt it's usually smaller, and in an alloy it also counts how the atoms share the space.", "Our own script averages the atoms' charges, and gives any maximum of the density on a bond between two like atoms of a non-metal or metalloid to those atoms.", "The values leave out spin–orbit coupling.", "The remaining notes are on the crystal's structure and ground state.", "The gap of a halide in r²SCAN+rVV10 is typically 25 to 35% too narrow, by our tests."], "values": {"mean_charges_e": {"Na": 0.86, "In": 1.0, "I": -0.48}, "charges_of_unlike_sites_e": {"In1": 0.68, "In2": 1.16, "I1": -0.47, "I2": -0.44, "I3": -0.51}, "mean_basin_volumes_Å3": {"Na": 10.1, "In": 25.9, "I": 53.1}}, "structure": {"cell": {"a": 12.123, "b": 8.701, "c": 10.029, "beta": 95.07}, "sites": [["Na", "2a", 0, 0, 0], ["In", "2c", 0, 0, 0.5], ["In", "4i", 0.3817, 0, 0.2247], ["I", "4i", 0.2552, 0, -0.0123], ["I", "4i", 0.2812, 0, 0.4567], ["I", "8j", 0.0219, 0.2488, 0.2345]], "relaxed_in": "r²SCAN+rVV10", "starting_structure": "a calculated one from the Alexandria database"}, "ground_state": {"method": "r²SCAN+rVV10", "program": "our DFT code", "energy_above_hull_meV_per_atom": 41, "magnetic_order": "none"}, "notes_on_the_results": {"notes": ["The basins leave out 3% of the cell, where the density is under 0.001 electrons per bohr³."]}, "run_times": {"this_property": ["Our DFT code, r²SCAN+rVV10 single point with Bader charges (12 atoms, 75 k-points): 14 s on 16 vCPUs (Intel Xeon)."]}}